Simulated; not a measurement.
{"formula": "La3RhZn", "space_group": "Fmmm", "property": "orbital make-up of the electronic states", "method": {"name": "r²SCAN, with Löwdin's projections of the states", "program": "our DFT code", "known_error": "In our tests on 61 crystals, our DFT code and VASP agreed within 0.05 eV on a centre and 1 point on a share nine times in ten, but another choice of orbitals often changes a share by 10 to 60% of itself, and typically moves a centre by 0.1 eV, or by 0.3 for an early metal's d and 0.7 for a metal's p."}, "notes": ["Our DFT code projects the states on free atoms' orbitals, made orthogonal by Löwdin's method, and our own script averages over energy, so counts and shares are approximate.", "A shell's centre is the mean energy of the middle 80% of its filled states, over all its element's atoms, and its marks are the means around their 10% and 90% points. Its count includes its share of the bonds, so a formally empty shell has one too.", "In our tests against measurement (in arXiv:1505.05245 and arXiv:2007.11150), r²SCAN put the d states of Zn and Cd 1.6 to 3.2 eV too high.", "Energies are from the Fermi level, and states are counted down to −12 eV, or −17 for La 5d and Zn 3d. A shell may have gaps between its marks, so its centre is a mean and needn't be a level. Weight in a distant band can pull a mark far out, and the centre too.", "Densities of states are of both spins, and are converged to about 5%, except beside narrow peaks and in dips. Those at the Fermi level are averaged over about 0.1 eV, so beside a steep edge they take in its tail.", "The rest of the states lies in shells that aren't named, such as most elements' outer s, or in no orbital, as between the atoms. Most metals' empty p shells aren't projected on, so their neighbours' counts and shares take in part of that weight.", "The d shell of La is wide enough to take in part of the neighbours' states, so its weight in the filled states and at the Fermi level can be too high.", "The f shell of La is empty in the free atom, so its count is mixed in from other states, and its weight in the filled states and at the Fermi level depends much on the projection."], "caution": "The crystal's structure or ground state is in some doubt; see the notes after the results.", "values": {"filled_shells": {"La 5d": {"electrons_per_atom": 2.4, "centre_eV": -1.69, "lower_mark_eV": -3.7, "upper_mark_eV": -0.3}, "La 4f": {"electrons_per_atom": 0.2, "centre_eV": -1.51, "lower_mark_eV": -3.1, "upper_mark_eV": -0.2}, "Rh 4d": {"electrons_per_atom": 8.3, "centre_eV": -2.62, "lower_mark_eV": -3.2, "upper_mark_eV": -1.7}, "Zn 3d": {"electrons_per_atom": 9.9, "centre_eV": -7.07, "lower_mark_eV": -7.4, "upper_mark_eV": -6.9}}, "states_at_the_fermi_level_per_eV_per_atom": 0.78, "mean_states_per_eV_per_atom_in_ranges_from_the_fermi_level": {"−1.5 to 0 eV": 0.8, "−0.3 to 0 eV": 0.64, "0 to 0.3 eV": 0.93, "0 to 1.5 eV": 1.28}, "shares_at_the_fermi_level_percent": {"La 5d": 65, "Rh 4d": 11, "La 4f": 8, "the rest": 15}, "states_at_the_fermi_level_per_eV_per_atom_of_its_element": {"La 5d": 0.84, "La 4f": 0.1, "Rh 4d": 0.42, "Zn 3d": 0.012}}, "structure": {"cell": {"a": 6.663, "b": 9.656, "c": 16.564}, "sites": [["La", "8i", 0, 0, 0.2013], ["La", "16m", 0, 0.1932, 0.403], ["Rh", "8f", 0.25, 0.25, 0.25], ["Zn", "8g", 0.1846, 0, 0]], "relaxed_in": "r²SCAN", "starting_structure": "a calculated one from the Alexandria database"}, "ground_state": {"method": "r²SCAN", "program": "our DFT code", "energy_above_hull_meV_per_atom": 47, "magnetic_order": "ferromagnetic", "kind_of_order_is_decided_in_this_method": false}, "notes_on_the_results": {"notes": ["Within 1.5 eV of the Fermi level the density of states, per eV and atom and averaged over about 0.1 eV, is highest (1.79) at the upper end of that range. Within 1.5 eV of the Fermi level it is lowest (0.61) at −0.20 eV.", "The remaining notes are on the crystal's structure and ground state.", "DFT often gives a metal weak moments that the real one lacks, so this one's may not be real."]}, "run_times": {"this_property": ["Our DFT code, r²SCAN single point with density of states (10 atoms, 7×7×7 k-mesh, 13×13×13 k-mesh for the density of states, spin-polarised): 2.0 min on 16 vCPUs (AMD EPYC)."]}}